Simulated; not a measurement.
{"formula": "Sr2InWO6", "space_group": "P2_1/c", "property": "infrared spectrum", "method": {"name": "r²SCAN+U (U = 3 eV on W), from the harmonic vibrations at Γ and the Born charges, with those charges from Berry phases, and with the electronic permittivity in HSE06", "program": "dft", "known_error": "In our tests of r²SCAN on 200 measured infrared and Raman lines of 41 crystals, half of the frequencies were within 1.6% and nine in ten within 7%, soft ones worst, but no intensity was compared with a measurement; none of those tests was on a magnet."}, "notes": ["In our tests HSE06's electronic permittivity was 5% below the measured one in MnO, and 7 to 25% below PBEsol+U's in four oxides.", "By symmetry, the optical modes are 12Ag + 12Bg, seen in Raman spectra alone; and 17Au + 16Bu, seen in infrared spectra alone.", "Only a few kinds of bond are examined in naming a mode's motion, so it may also stretch others.", "The lines are at their harmonic, transverse frequencies. Stability away from Γ wasn't calculated. Intensities are areas, averaged over directions and for a mole of the formula as it's written. A relative one has the largest as 100, and is null where symmetry forbids the line. Brackets give the direction of the field that is absorbed. Only the main shares of the kinetic energy are given.", "The values leave out spin–orbit coupling.", "The remaining notes are on the crystal's structure and ground state.", "The gap in r²SCAN+U may be too narrow, but a U on Mo or W can also open a gap in a crystal that is really a metal.", "The magnetic orders were compared without spin–orbit coupling, which is strong on W, and can change which is lowest.", "r²SCAN+U can choose the wrong magnetic order, or give one to a crystal that really has none.", "A U can give moments to a compound with one d electron that really has none, as it does the metal SrVO₃, and VO₂, whose ions really pair."], "values": {"infrared_active_lines": 33, "strongest_line_cm-1": 597, "its_intensity_km_per_mol": 1353, "total_intensity_km_per_mol": 9772, "highest_polar_longitudinal_frequency_cm-1": 746, "lines": [{"frequency_cm-1": 93, "symmetry": "Au (∥ b)", "relative_intensity": 0, "raman_active": false, "kinetic_energy": "Sr 42%, W 34%"}, {"frequency_cm-1": 98, "symmetry": "Ag", "relative_intensity": null, "raman_active": true, "kinetic_energy": "Sr 77%, O 23%"}, {"frequency_cm-1": 99, "symmetry": "Bu (⊥ b)", "relative_intensity": 0, "raman_active": false, "kinetic_energy": "Sr 49%, W 43%"}, {"frequency_cm-1": 106, "symmetry": "Bu (⊥ b)", "relative_intensity": 3, "raman_active": false, "kinetic_energy": "In 47%, Sr 25%"}, {"frequency_cm-1": 107, "symmetry": "Au (∥ b)", "relative_intensity": 3, "raman_active": false, "kinetic_energy": "Sr 68%, W 18%"}, {"frequency_cm-1": 113, "symmetry": "Ag", "relative_intensity": null, "raman_active": true, "kinetic_energy": "Sr 55%, O 45%"}, {"frequency_cm-1": 115, "symmetry": "Bg", "relative_intensity": null, "raman_active": true, "kinetic_energy": "Sr 92%"}, {"frequency_cm-1": 121, "symmetry": "Au (∥ b)", "relative_intensity": 0, "raman_active": false, "kinetic_energy": "Sr 50%, In 29%, W 15%"}, {"frequency_cm-1": 129, "symmetry": "Au (∥ b)", "relative_intensity": 1, "raman_active": false, "kinetic_energy": "W 51%, In 31%"}, {"frequency_cm-1": 135, "symmetry": "Bu (⊥ b)", "relative_intensity": 17, "raman_active": false, "kinetic_energy": "Sr 63%, O 16%"}, {"frequency_cm-1": 137, "symmetry": "Ag", "relative_intensity": null, "raman_active": true, "kinetic_energy": "Sr 94%"}, {"frequency_cm-1": 137, "symmetry": "Bg", "relative_intensity": null, "raman_active": true, "kinetic_energy": "O 93%"}, {"frequency_cm-1": 143, "symmetry": "Bg", "relative_intensity": null, "raman_active": true, "kinetic_energy": "Sr 85%, O 15%"}, {"frequency_cm-1": 143, "symmetry": "Au (∥ b)", "relative_intensity": 8, "raman_active": false, "kinetic_energy": "Sr 65%, W 16%"}, {"frequency_cm-1": 147, "symmetry": "Bu (⊥ b)", "relative_intensity": 7, "raman_active": false, "kinetic_energy": "Sr 61%, W 18%"}, {"frequency_cm-1": 150, "symmetry": "Bg", "relative_intensity": null, "raman_active": true, "kinetic_energy": "Sr 65%, O 35%"}, {"frequency_cm-1": 163, "symmetry": "Bg", "relative_intensity": null, "raman_active": true, "kinetic_energy": "O 62%, Sr 38%"}, {"frequency_cm-1": 173, "symmetry": "Ag", "relative_intensity": null, "raman_active": true, "kinetic_energy": "Sr 66%, O 34%"}, {"frequency_cm-1": 181, "symmetry": "Au (∥ b)", "relative_intensity": 12, "raman_active": false, "kinetic_energy": "In 51%, O 29%, W 19%"}, {"frequency_cm-1": 197, "symmetry": "Bu (⊥ b)", "relative_intensity": 36, "raman_active": false, "kinetic_energy": "In 35%, O 31%, W 17%"}, {"frequency_cm-1": 206, "symmetry": "Au (∥ b)", "relative_intensity": 9, "raman_active": false, "kinetic_energy": "In 58%, O 22%, W 17%"}, {"frequency_cm-1": 214, "symmetry": "Bu (⊥ b)", "relative_intensity": 21, "raman_active": false, "kinetic_energy": "In 62%, O 20%, W 15%"}, {"frequency_cm-1": 218, "symmetry": "Au (∥ b)", "relative_intensity": 15, "raman_active": false, "kinetic_energy": "O 60%, In 32%"}, {"frequency_cm-1": 219, "symmetry": "Bu (⊥ b)", "relative_intensity": 17, "raman_active": false, "kinetic_energy": "In 58%, O 30%"}, {"frequency_cm-1": 220, "symmetry": "Ag", "relative_intensity": null, "raman_active": true, "kinetic_energy": "O 98%"}, {"frequency_cm-1": 236, "symmetry": "Au (∥ b)", "relative_intensity": 11, "raman_active": false, "kinetic_energy": "O 93%"}, {"frequency_cm-1": 241, "symmetry": "Bu (⊥ b)", "relative_intensity": 2, "raman_active": false, "kinetic_energy": "O 75%, W 16%"}, {"frequency_cm-1": 249, "symmetry": "Ag", "relative_intensity": null, "raman_active": true, "kinetic_energy": "O 97%"}, {"frequency_cm-1": 252, "symmetry": "Au (∥ b)", "relative_intensity": 0, "raman_active": false, "kinetic_energy": "O 40%, W 23%, In 18%"}, {"frequency_cm-1": 256, "symmetry": "Bu (⊥ b)", "relative_intensity": 20, "raman_active": false, "kinetic_energy": "O 66%, W 27%"}, {"frequency_cm-1": 275, "symmetry": "Ag", "relative_intensity": null, "raman_active": true, "kinetic_energy": "O 97%"}, {"frequency_cm-1": 276, "symmetry": "Bg", "relative_intensity": null, "raman_active": true, "kinetic_energy": "O 93%"}, {"frequency_cm-1": 277, "symmetry": "Au (∥ b)", "relative_intensity": 77, "raman_active": false, "kinetic_energy": "O 63%, W 35%"}, {"frequency_cm-1": 288, "symmetry": "Bu (⊥ b)", "relative_intensity": 55, "raman_active": false, "kinetic_energy": "O 60%, W 27%"}, {"frequency_cm-1": 312, "symmetry": "Bg", "relative_intensity": null, "raman_active": true, "kinetic_energy": "O 97%"}, {"frequency_cm-1": 313, "symmetry": "Au (∥ b)", "relative_intensity": 0, "raman_active": false, "kinetic_energy": "O 85%"}, {"frequency_cm-1": 327, "symmetry": "Bu (⊥ b)", "relative_intensity": 52, "raman_active": false, "kinetic_energy": "O 79%"}, {"frequency_cm-1": 339, "symmetry": "Bu (⊥ b)", "relative_intensity": 51, "raman_active": false, "kinetic_energy": "O 79%"}, {"frequency_cm-1": 357, "symmetry": "Bu (⊥ b)", "relative_intensity": 0, "raman_active": false, "kinetic_energy": "O 93%"}, {"frequency_cm-1": 374, "symmetry": "Bg", "relative_intensity": null, "raman_active": true, "kinetic_energy": "O 99%"}, {"frequency_cm-1": 374, "symmetry": "Au (∥ b)", "relative_intensity": 2, "raman_active": false, "kinetic_energy": "O 84%"}, {"frequency_cm-1": 387, "symmetry": "Ag", "relative_intensity": null, "raman_active": true, "kinetic_energy": "O 100%"}, {"frequency_cm-1": 388, "symmetry": "Ag", "relative_intensity": null, "raman_active": true, "kinetic_energy": "O 100%"}, {"frequency_cm-1": 415, "symmetry": "Bg", "relative_intensity": null, "raman_active": true, "kinetic_energy": "O 100%"}, {"frequency_cm-1": 426, "symmetry": "Au (∥ b)", "relative_intensity": 5, "raman_active": false, "kinetic_energy": "O 84%"}, {"frequency_cm-1": 558, "symmetry": "Au (∥ b)", "relative_intensity": 18, "raman_active": false, "kinetic_energy": "O 96%", "motion": "stretches W–O"}, {"frequency_cm-1": 562, "symmetry": "Bu (⊥ b)", "relative_intensity": 49, "raman_active": false, "kinetic_energy": "O 97%", "motion": "stretches W–O"}, {"frequency_cm-1": 568, "symmetry": "Ag", "relative_intensity": null, "raman_active": true, "kinetic_energy": "O 100%", "motion": "stretches W–O"}, {"frequency_cm-1": 569, "symmetry": "Bg", "relative_intensity": null, "raman_active": true, "kinetic_energy": "O 100%", "motion": "stretches W–O"}, {"frequency_cm-1": 576, "symmetry": "Ag", "relative_intensity": null, "raman_active": true, "kinetic_energy": "O 100%", "motion": "stretches W–O"}, {"frequency_cm-1": 578, "symmetry": "Bu (⊥ b)", "relative_intensity": 47, "raman_active": false, "kinetic_energy": "O 96%", "motion": "stretches W–O"}, {"frequency_cm-1": 580, "symmetry": "Au (∥ b)", "relative_intensity": 68, "raman_active": false, "kinetic_energy": "O 96%", "motion": "stretches W–O"}, {"frequency_cm-1": 592, "symmetry": "Au (∥ b)", "relative_intensity": 13, "raman_active": false, "kinetic_energy": "O 96%", "motion": "stretches W–O"}, {"frequency_cm-1": 597, "symmetry": "Bu (⊥ b)", "relative_intensity": 100, "raman_active": false, "kinetic_energy": "O 96%", "motion": "stretches W–O"}, {"frequency_cm-1": 705, "symmetry": "Bg", "relative_intensity": null, "raman_active": true, "kinetic_energy": "O 99%", "motion": "stretches W–O"}, {"frequency_cm-1": 792, "symmetry": "Bg", "relative_intensity": null, "raman_active": true, "kinetic_energy": "O 100%", "motion": "stretches W–O"}, {"frequency_cm-1": 804, "symmetry": "Ag", "relative_intensity": null, "raman_active": true, "kinetic_energy": "O 100%", "motion": "stretches W–O"}]}, "structure": {"cell": {"a": 5.706, "b": 5.747, "c": 9.895, "beta": 124.67}, "sites": [["Sr", "4e", 0.2558, 0.0315, 0.7513], ["In", "2a", 0, 0, 0], ["W", "2d", 0.5, 0, 0.5], ["O", "4e", 0.1877, 0.0202, 0.2584], ["O", "4e", 0.2662, 0.6993, 0.0323], ["O", "4e", 0.3346, 0.2215, 0.0412]], "relaxed_in": "r²SCAN+U (U = 3 eV on W)", "starting_structure": "a calculated one from the Alexandria database"}, "ground_state": {"method": "r²SCAN+U", "program": "dft", "energy_above_hull_meV_per_atom": 34, "magnetic_order": "ferromagnetic"}, "notes_on_the_results": {"notes": ["The Born charges, as means over directions and each element's atoms, are 2.51 for Sr, 4.00 for In, 6.12 for W and −2.52 for O. A line's dipole needn't follow from the mean Born charges, since their principal values run from −4.39 to −1.55 for O."]}, "run_times": {"this_property": ["r²SCAN+U finite-difference Γ-point phonons with their ground state (20 atoms, 60 k-points, spin-polarised): 8.5 min on 16 vCPUs (AMD EPYC).", "r²SCAN+U single point with Berry-phase polarisation, 31 runs (20 atoms, 100 k-points, spin-polarised): 19 to 47 s each on 16 vCPUs (AMD EPYC), summing to 18 min.", "HSE06 single point (20 atoms, 18 k-points, spin-polarised): 2.7 min on 16 vCPUs (AMD EPYC).", "HSE06 DFPT permittivity and Born charges with their ground state (20 atoms, 18 k-points, further k-points of its own for the field's response, spin-polarised): 4.0 min on 32 vCPUs (AMD EPYC).", "Together these used 9.9 vCPU-hours."]}}